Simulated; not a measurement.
{"formula": "C17H13N3O2S", "space_group": "P-1", "property": "orbital make-up of the electronic states", "method": {"name": "r²SCAN+rVV10, with Löwdin's projections of the states", "program": "our DFT code", "known_error": "In our tests on 61 crystals, our DFT code and VASP agreed within 0.05 eV on a centre and 1 point on a share nine times in ten, but another choice of orbitals often changes a share by 10 to 60% of itself, and typically moves a centre by 0.1 eV, or by 0.3 for an early metal's d and 0.7 for a metal's p."}, "notes": ["Our DFT code projects the states on free atoms' orbitals, made orthogonal by Löwdin's method, and our own script averages over energy, so counts and shares are approximate.", "A shell's centre is the mean energy of the middle 80% of its filled states, over all its element's atoms, and its marks are the means around their 10% and 90% points. Its count includes its share of the bonds, so a formally empty shell has one too.", "What a shell has below the lowest energy that is counted, as in the 2s bands of N, O and F, is left out, so its count can be short.", "Energies are from the valence-band top, and states are counted down to −12 eV. A shell may have gaps between its marks, so its centre is a mean and needn't be a level. Weight in a distant band can pull a mark far out, and the centre too.", "The shares of the highest filled and the lowest empty state are means over any states that are degenerate with them. Those within 0.3 eV can differ, since a flatter band nearby can outweigh that state.", "The rest of the states lies in shells that aren't named, such as most elements' outer s, or in no orbital, as between the atoms.", "The remaining notes are on the crystal's structure and ground state.", "In a crystal of molecules, the gap in r²SCAN+rVV10 was typically 35 to 45% narrower than by G₀W₀ in our tests."], "values": {"filled_shells": {"C 2p": {"electrons_per_atom": 2.7, "centre_eV": -4.77, "lower_mark_eV": -9.2, "upper_mark_eV": -1.0}, "H 1s": {"electrons_per_atom": 0.7, "centre_eV": -5.7, "lower_mark_eV": -9.8, "upper_mark_eV": -2.8}, "O 2p": {"electrons_per_atom": 4.7, "centre_eV": -3.28, "lower_mark_eV": -7.6, "upper_mark_eV": -0.4}, "N 2p": {"electrons_per_atom": 3.5, "centre_eV": -3.68, "lower_mark_eV": -9.3, "upper_mark_eV": -0.7}, "S 3p": {"electrons_per_atom": 3.9, "centre_eV": -2.34, "lower_mark_eV": -6.3, "upper_mark_eV": -0.1}}, "shares_within_0.3_eV_of_the_valence_band_top_percent": {"S 3p": 44, "C 2p": 39, "N 2p": 11, "O 2p": 3, "H 1s": 1, "the rest": 2}, "shares_within_0.3_eV_of_the_conduction_band_bottom_percent": {"C 2p": 62, "N 2p": 34, "the rest": 3}, "shares_of_the_highest_filled_state_percent": {"C 2p": 43, "S 3p": 40, "N 2p": 13, "O 2p": 1, "H 1s": 1, "the rest": 1}, "shares_of_the_lowest_empty_state_percent": {"C 2p": 64, "N 2p": 32, "the rest": 4}}, "structure": {"cell": {"a": 4.215, "b": 10.375, "c": 16.237, "alpha": 87.94, "beta": 92.41, "gamma": 81.44}, "sites": [["C", "2i", 0.0392, 0.3203, 0.285], ["C", "2i", 0.0376, 0.772, 0.1167], ["C", "2i", 0.0281, 0.7681, 0.7735], ["C", "2i", 0.0632, 0.2473, 0.1459], ["C", "2i", 0.0792, 0.6863, 0.63], ["C", "2i", 0.2032, 0.4225, 0.2627], ["C", "2i", 0.2238, 0.3499, 0.124], ["C", "2i", 0.2565, 0.1476, 0.7774], ["C", "2i", 0.2829, 0.035, 0.9081], ["C", "2i", 0.2957, 0.4383, 0.1823], ["C", "2i", 0.288, 0.2824, 0.6477], ["C", "2i", 0.3522, 0.919, 0.4236], ["C", "2i", 0.3602, 0.1632, 0.6922], ["C", "2i", 0.3884, 0.0407, 0.8285], ["C", "2i", 0.4026, 0.2948, 0.5693], ["C", "2i", 0.4563, 0.9399, 0.3453], ["C", "2i", 0.477, 0.5468, 0.1599], ["H", "2i", 0.0082, 0.1807, 0.0992], ["H", "2i", 0.1594, 0.8461, 0.7558], ["H", "2i", 0.1461, 0.3653, 0.6735], ["H", "2i", 0.2586, 0.4892, 0.3093], ["H", "2i", 0.2085, 0.9977, 0.4536], ["H", "2i", 0.2782, 0.7926, 0.5523], ["H", "2i", 0.2911, 0.362, 0.0608], ["H", "2i", 0.2847, 0.4922, 0.8599], ["H", "2i", 0.35, 0.3864, 0.5337], ["H", "2i", 0.3707, 0.9523, 0.9501], ["H", "2i", 0.3955, 0.0362, 0.316], ["H", "2i", 0.5062, 0.6078, 0.212], ["H", "2i", 0.431, 0.0352, 0.1915], ["O", "2i", 0.0849, 0.5955, 0.5841], ["O", "2i", 0.1822, 0.7974, 0.6106], ["N", "2i", 0.0382, 0.2421, 0.8052], ["N", "2i", 0.0714, 0.1284, 0.9371], ["N", "2i", 0.4202, 0.8044, 0.4657], ["S", "2i", 0.3108, 0.653, 0.0726]], "relaxed_in": "r²SCAN+rVV10", "starting_structure": "a measured one from the Crystallography Open Database"}, "ground_state": {"method": "r²SCAN+rVV10", "program": "our DFT code", "energy_above_hull_meV_per_atom": 221, "magnetic_order": "none"}, "notes_on_the_results": {"notes": ["The remaining notes are on the crystal's structure and ground state.", "Its volume ends 6% smaller than in the measured structure from which it began. The calculation leaves out thermal and zero-point expansion."]}, "run_times": {"this_property": ["Our DFT code, r²SCAN+rVV10 single point with density of states (72 atoms, 54 k-points, 312-point k-mesh for the density of states): 4.8 min on 16 vCPUs (Intel Xeon)."]}}